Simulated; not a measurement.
{"formula": "C15H13ClN2O2", "space_group": "Cc", "property": "electric field gradients and quadrupole couplings", "method": {"name": "r²SCAN+rVV10", "program": "dft", "known_error": "In our tests on 74 crystals, 83 quadrupole couplings of various elements lay typically 10% from the measured ones, and within 25% four times in five, though small ones can be far off."}, "notes": ["The gradients are for atoms at rest. Vzz is the tensor's principal value of largest size. A coupling is the size of eQVzz/h, for the isotope's tabulated quadrupole moment Q (Stone, IAEA, INDC(NDS)-0833, 2021). A site's number counts its element's sites in the structure's order.", "Our tests had no ²H, and no ¹⁴N in a molecule. Where water or a CH₃, NH₃ or NH₄ group turns, a measured coupling is an average, and can be far smaller.", "The remaining notes are on the crystal's structure and ground state.", "In a crystal of molecules, the gap in r²SCAN+rVV10 was typically 35 to 45% narrower than by G₀W₀ in our tests."], "values": {"sites": {"C1": {"Vzz_1e21_V_per_m2": 0.8, "asymmetry": 0.59}, "C2": {"Vzz_1e21_V_per_m2": -3.53, "asymmetry": 0.8}, "C3": {"Vzz_1e21_V_per_m2": 2.8, "asymmetry": 0.4}, "C4": {"Vzz_1e21_V_per_m2": 2.37, "asymmetry": 0.07}, "C5": {"Vzz_1e21_V_per_m2": 3.07, "asymmetry": 0.16}, "C6": {"Vzz_1e21_V_per_m2": 2.99, "asymmetry": 0.04}, "C7": {"Vzz_1e21_V_per_m2": 3.16, "asymmetry": 0.68}, "C8": {"Vzz_1e21_V_per_m2": 2.99, "asymmetry": 0.15}, "C9": {"Vzz_1e21_V_per_m2": 2.9, "asymmetry": 0.26}, "C10": {"Vzz_1e21_V_per_m2": -3.34, "asymmetry": 0.16}, "C11": {"Vzz_1e21_V_per_m2": -1.06, "asymmetry": 0.76}, "C12": {"Vzz_1e21_V_per_m2": 2.42, "asymmetry": 0.3}, "C13": {"Vzz_1e21_V_per_m2": 2.05, "asymmetry": 0.27}, "C14": {"Vzz_1e21_V_per_m2": 2.68, "asymmetry": 0.35}, "C15": {"Vzz_1e21_V_per_m2": 2.16, "asymmetry": 0.4}, "H1": {"Vzz_1e21_V_per_m2": 2.81, "asymmetry": 0.03, "isotope": "2H", "quadrupole_coupling_size_MHz": 0.194, "highest_NQR_line_MHz": 0.147}, "H2": {"Vzz_1e21_V_per_m2": 2.87, "asymmetry": 0.08, "isotope": "2H", "quadrupole_coupling_size_MHz": 0.198, "highest_NQR_line_MHz": 0.152}, "H3": {"Vzz_1e21_V_per_m2": 2.85, "asymmetry": 0.06, "isotope": "2H", "quadrupole_coupling_size_MHz": 0.197, "highest_NQR_line_MHz": 0.15}, "H4": {"Vzz_1e21_V_per_m2": 3.14, "asymmetry": 0.21, "isotope": "2H", "quadrupole_coupling_size_MHz": 0.217, "highest_NQR_line_MHz": 0.174}, "H5": {"Vzz_1e21_V_per_m2": 2.64, "asymmetry": 0.09, "isotope": "2H", "quadrupole_coupling_size_MHz": 0.182, "highest_NQR_line_MHz": 0.141}, "H6": {"Vzz_1e21_V_per_m2": 2.81, "asymmetry": 0.03, "isotope": "2H", "quadrupole_coupling_size_MHz": 0.194, "highest_NQR_line_MHz": 0.147}, "H7": {"Vzz_1e21_V_per_m2": 2.79, "asymmetry": 0.03, "isotope": "2H", "quadrupole_coupling_size_MHz": 0.193, "highest_NQR_line_MHz": 0.146}, "H8": {"Vzz_1e21_V_per_m2": 3.14, "asymmetry": 0.16, "isotope": "2H", "quadrupole_coupling_size_MHz": 0.217, "highest_NQR_line_MHz": 0.171}, "H9": {"Vzz_1e21_V_per_m2": 2.88, "asymmetry": 0.06, "isotope": "2H", "quadrupole_coupling_size_MHz": 0.199, "highest_NQR_line_MHz": 0.152}, "H10": {"Vzz_1e21_V_per_m2": 2.93, "asymmetry": 0.05, "isotope": "2H", "quadrupole_coupling_size_MHz": 0.203, "highest_NQR_line_MHz": 0.155}, "H11": {"Vzz_1e21_V_per_m2": 2.88, "asymmetry": 0.05, "isotope": "2H", "quadrupole_coupling_size_MHz": 0.199, "highest_NQR_line_MHz": 0.152}, "H12": {"Vzz_1e21_V_per_m2": 2.93, "asymmetry": 0.06, "isotope": "2H", "quadrupole_coupling_size_MHz": 0.203, "highest_NQR_line_MHz": 0.155}, "H13": {"Vzz_1e21_V_per_m2": 2.89, "asymmetry": 0.08, "isotope": "2H", "quadrupole_coupling_size_MHz": 0.2, "highest_NQR_line_MHz": 0.154}, "O1": {"Vzz_1e21_V_per_m2": -13.9, "asymmetry": 0.46, "isotope": "17O", "quadrupole_coupling_size_MHz": 8.61, "highest_NQR_line_MHz": 2.49}, "O2": {"Vzz_1e21_V_per_m2": 14.0, "asymmetry": 0.62, "isotope": "17O", "quadrupole_coupling_size_MHz": 8.67, "highest_NQR_line_MHz": 2.44}, "N1": {"Vzz_1e21_V_per_m2": -10.6, "asymmetry": 0.41, "isotope": "14N", "quadrupole_coupling_size_MHz": 5.24, "highest_NQR_line_MHz": 4.47}, "N2": {"Vzz_1e21_V_per_m2": -8.39, "asymmetry": 0.62, "isotope": "14N", "quadrupole_coupling_size_MHz": 4.15, "highest_NQR_line_MHz": 3.75}, "Cl": {"Vzz_1e21_V_per_m2": 34.6, "asymmetry": 0.11, "Vzz_axis": "towards a neighbouring C", "isotope": "35Cl", "quadrupole_coupling_size_MHz": 68.3, "highest_NQR_line_MHz": 34.2}}}, "structure": {"cell": {"a": 6.762, "b": 26.747, "c": 7.6, "beta": 110.37}, "sites": [["C", "4a", 0, 0.0301, 0], ["C", "4a", -0.0025, 0.4091, 0.5025], ["C", "4a", 0.0145, 0.322, 0.6195], ["C", "4a", 0.024, 0.1602, 0.2132], ["C", "4a", 0.0301, 0.1083, 0.1941], ["C", "4a", 0.4069, 0.1245, 0.6384], ["C", "4a", 0.4136, 0.3006, 0.2117], ["C", "4a", 0.4215, 0.0734, 0.6767], ["C", "4a", 0.4345, 0.1583, 0.7823], ["C", "4a", 0.4512, 0.3837, 0.3627], ["C", "4a", 0.4544, 0.3311, 0.3809], ["C", "4a", 0.4659, 0.0566, 0.8588], ["C", "4a", 0.4807, 0.1424, 0.9683], ["C", "4a", 0.489, 0.3099, 0.5573], ["C", "4a", 0.4951, 0.4144, 0.5217], ["H", "4a", 0.011, 0.0108, 0.1293], ["H", "4a", 0.0416, 0.1768, 0.3479], ["H", "4a", 0.0581, 0.0847, 0.3166], ["H", "4a", 0.1019, 0.2577, 0.8609], ["H", "4a", 0.0931, 0.3348, 0.7629], ["H", "4a", 0.1352, 0.0191, 0.9611], ["H", "4a", 0.3597, 0.4831, 0.3873], ["H", "4a", 0.3576, 0.3795, 0.1002], ["H", "4a", 0.3784, 0.1376, 0.497], ["H", "4a", 0.4014, 0.0466, 0.5651], ["H", "4a", 0.4259, 0.1982, 0.7559], ["H", "4a", 0.4801, 0.017, 0.8904], ["H", "4a", 0.4821, 0.2696, 0.5705], ["O", "4a", 0.3098, 0.3168, 0.0522], ["O", "4a", 0.4096, 0.4061, 0.1954], ["N", "4a", 0.4503, 0.2233, 0.0832], ["N", "4a", 0.4932, 0.2535, 0.2359], ["Cl", "4a", 0.0604, 0.4318, 0.7301]], "relaxed_in": "r²SCAN+rVV10", "starting_structure": "a measured one from the Crystallography Open Database"}, "ground_state": {"method": "r²SCAN+rVV10", "program": "dft", "energy_above_hull_meV_per_atom": 256, "magnetic_order": "none"}, "notes_on_the_results": {"notes": ["Among the atoms of Cl, Vzz lies along 2 different directions.", "By Löwdin's projections, Cl's p orbital along the axis of Vzz holds 1.28 electrons, and the two across it 1.93 each on average. These counts move charge from anions to cations, so they compare only between sites with like neighbours, and to about 0.03 electron. In our tests such counts followed large changes of a gradient, but not always those of about 10%.", "The remaining notes are on the crystal's structure and ground state.", "Its volume ends 7% smaller than in the measured structure from which it began. The calculation leaves out thermal and zero-point expansion."]}, "run_times": {"this_property": ["r²SCAN+rVV10 single point with electric field gradients (66 atoms, 60 k-points): 52 s on 16 vCPUs (Intel Xeon).", "r²SCAN+rVV10 single point (66 atoms, 60 k-points): 64 s on 16 vCPUs (Intel Xeon).", "Together these used 31 vCPU-minutes."]}}